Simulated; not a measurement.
{"formula": "NbPtSi", "space_group": "Pnma", "property": "surface energy and work function", "of": {"face": "(0 0 1)", "termination": "Nb, with Si at 0.28 Å beneath it as cut"}, "method": {"name": "r²SCAN on a slab", "program": "dft", "known_error": "In our r²SCAN tests, work functions were 0.2 eV too low on average and up to 0.7 (37 faces of 16 crystals), and five elements' mean surface energies within 21% of measurement; compounds' are untested."}, "notes": ["The surface stress is rough: in our test on one face of a metal, it went from 0.8 to 1.9 N/m with the mesh and the thickness.", "The cut breaks 24.3 Nb–Pt (2.99 to 3.07 Å), 16.2 Nb–Si (2.79 Å), 8.1 Nb–Nb (3.47 Å) and 8.1 Pt–Si (2.40 Å) bonds per nm², for the two new faces together.", "The slab is bare and stoichiometric. A learned potential (PET-OMat) chose its cut and starting positions, from which r²SCAN relaxed it. A reconstruction may have been missed, and no other thickness was tried.", "The values leave out spin–orbit coupling."], "values": {"surface_energy_J_per_m2": 2.32, "work_function_eV": 4.51, "tensile_surface_stress_averaged_over_directions_N_per_m": 3.9, "outer_atoms_move_out_from_slab_middle_A": {"Nb": -0.18}}, "structure": {"cell": {"a": 6.465, "b": 3.818, "c": 7.383}, "sites": [["Nb", "4c", 0.0267, 0.25, 0.1638], ["Pt", "4c", 0.1514, 0.25, 0.5656], ["Si", "4c", 0.27, 0.25, 0.8737]], "relaxed_in": "r²SCAN", "starting_structure": "a measured one from the Crystallography Open Database", "slab": {"atoms": 24, "thickness_A": 14.8, "surface_cell": {"a": 3.82, "b": 6.47, "gamma": 90.0}}}, "ground_state": {"method": "r²SCAN", "program": "dft", "energy_above_hull_meV_per_atom": 0, "magnetic_order": "none"}, "run_times": {"this_property": ["The learned potential PET-OMat, first guess at the structure, which DFT may not use (12 atoms): 8 s on 4 vCPUs (AMD EPYC).", "The learned potential PET-OMat, screening and relaxations of candidate slabs, 3 runs (at most 112 atoms): from 48 s (1 face) to 2.5 min (13 faces) on 16 vCPUs (AMD EPYC), summing to 4.4 min.", "r²SCAN relaxation in a fixed cell, 3 runs (cell with vacuum): from 26 s (24 atoms, 50 k-points, 6 steps) to 70 s (60 atoms, 20 k-points, 6 steps) on 16 vCPUs (AMD EPYC), summing to 2.3 min.", "r²SCAN single point, 6 runs: from 13 s (12 atoms, 1,320 k-points) to 98 s (60 atoms, 48 k-points, cell with vacuum) on 16 vCPUs (AMD EPYC), summing to 3.6 min.", "Together these used 2.8 vCPU-hours.", "These runs were for 3 cuts of its faces together."]}}